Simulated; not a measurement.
{"formula": "Ta2Rh3Pt3", "space_group": "Pmmm", "property": "optical response and colour of a metal", "method": {"name": "r²SCAN", "program": "dft", "known_error": "In our tests on 21 metals, its reflectance near 633 nm missed the measured one by 4 percentage points in the median, but by 19 to 28 in copper, TiN and AuAl₂, and in an earlier test by 38 in VN."}, "notes": ["The spectrum is that of independent particles, without local fields or spin–orbit coupling. The free electrons' damping isn't calculated, but taken as 0.1 eV. The transitions between bands are smeared by 0.1 eV, and their lifetimes, which would smooth peaks and dips, are left out.", "A reflectance is a flat surface's at normal incidence, and the colour is that of its mirror reflection in daylight. They and ε are means over polarisations. The film is free-standing and has that mean ε, and the sunlight is AM1.5G. The sphere is far smaller than the wavelength, and a value for a range is a mean over photon energy.", "The lowest plasmon is taken as the first energy at which ε₁ rises through zero with an ε₂ under 2, or under 5 if that zero is sharp. The strongest peak of energy loss can lie far higher. Over 8 eV ε₁ often grazes zero, so the plasmon can be many eV wide, and another zero could have counted. Its energy hasn't been tested against measurement."], "values": {"unscreened_plasma_energy_of_free_electrons_eV": 3.63, "least_unscreened_plasma_energy_over_polarisations_eV": 3.41, "polarisation_of_plasmon_and_onset": "along b", "lowest_plasmon_eV": 13.43, "interband_onset_eV": null, "reflectance_percent": {"450 nm": 59, "550 nm": 61, "633 nm": 58, "650 nm": 57}, "permittivity_at_633_nm": {"ε1": 26, "ε2": 34}, "interband_ε2": {"0.5 eV": 25, "0.75 eV": 35, "1 eV": 48, "1.25 eV": 37, "1.5 eV": 23, "2 eV": 36, "3 eV": 36, "5 eV": 9.8}, "colour_CIELAB": {"L*": 82, "a*": 0, "b*": 1, "C*": 1}, "sunlight_absorbed_by_an_opaque_piece_percent": 42, "daylight_through_a_10_nm_film_percent": 10, "width_of_hyperbolic_range_eV": 0.0, "absorption_of_a_small_sphere_in_water_um2_per_um3": {"400 to 700 nm": 6.1, "700 to 1350 nm": 3.4}, "mean_interband_ε2_from_800_to_2500_nm": 35}, "structure": {"cell": {"a": 3.915, "b": 3.961, "c": 7.727}, "sites": [["Ta", "2q", 0, 0, 0.2442], ["Rh", "1b", 0.5, 0, 0], ["Rh", "1d", 0.5, 0, 0.5], ["Rh", "1e", 0, 0.5, 0], ["Pt", "1g", 0, 0.5, 0.5], ["Pt", "2t", 0.5, 0.5, 0.2482]], "relaxed_in": "r²SCAN", "starting_structure": "a calculated one from the Alexandria database"}, "ground_state": {"method": "r²SCAN", "program": "dft", "energy_above_hull_meV_per_atom": 5, "magnetic_order": "none"}, "notes_on_the_results": {"notes": ["The free electrons' plasma energy is 3.63 eV (3.7 along a, 3.8 along b and 3.4 along c). The plasmon is given for light polarised along b, where the crystal conducts best. That polarisation's ε₁ first rises through zero at 0.51 eV, but with an ε₂ of 37 that is too damped to count as a plasmon. The lowest zero that is sharp, or has little loss, is the plasmon at 13.43 eV.", "Up to 8 eV, the mean ε₂ of the transitions between bands has local peaks of 48 at 1.0 eV and 40 at 2.2 eV. For light polarised along b, the ε₂ of the transitions between bands is already over 1 at 0.3 eV, the lowest energy that is looked at, so no onset is given. A clear window, in which it stays under 1 just above the plasmon, is looked for only where the plasmon lies under 5 eV.", "At 633 nm, depending on the polarisation, it reflects 59% along a, 60% along b and 56% along c, a contrast of 3 points by the unrounded values.", "Between 0.5 and 5 eV, a small sphere of it in water absorbs with its most prominent peak at 1.50 eV, where its cross-section for each volume is 5.1 μm² per μm³ and ε is 9.2 + 24i for the polarisation that absorbs most. By 5 eV that cross-section has risen further, to 46. The sphere's plasmon needs ε₁ near −3.5 and a small ε₂.", "From 3.05 eV to 3.29 eV, ε₁ is negative for one polarisation and positive for another. But to count as hyperbolic it has to be larger in size than ε₂ in both, and no such range is 0.05 eV wide. Within that stretch it comes nearest at 3.19 eV, where ε is 0.00 + 36i along a, 3.8 + 35i along b and −4.5 + 39i along c."]}, "run_times": {"this_property": ["r²SCAN single point with independent-particle optics (8 atoms, 486 k-points, 143 bands, k·p interpolation between the k-points): 3.5 min on 4 vCPUs (AMD EPYC)."]}}